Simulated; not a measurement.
{"formula": "Hf3Pd12Al", "space_group": "P4/mmm", "property": "plasma frequency and Fermi velocity", "method": {"name": "r²SCAN", "program": "The DFT code and BoltzTraP2 26.3.1", "known_error": "In our tests on 28 metals, its plasma frequencies missed the measured ones by 13% in the median and were mostly too high, most of all in the magnets Fe and FeSn, at 1.7 and 2.6 times the measured."}, "notes": ["BoltzTraP2 interpolated the bands from 546 irreducible k-points. The sums over the Fermi surface are at 300 K, without spin–orbit coupling. The plasma frequency is Drude's, unscreened. All electrons are taken to have one mean free path λ, which isn't calculated. Correlations that make electrons heavier are left out."], "structure": {"cell": {"a": 3.963, "c": 15.756}, "sites": [["Hf", "1a", 0, 0, 0], ["Hf", "2g", 0, 0, 0.2569], ["Pd", "1c", 0.5, 0.5, 0], ["Pd", "1d", 0.5, 0.5, 0.5], ["Pd", "2h", 0.5, 0.5, 0.2522], ["Pd", "4i", 0, 0.5, 0.1261], ["Pd", "4i", 0, 0.5, 0.3791], ["Al", "1b", 0, 0, 0.5]], "relaxed_in": "r²SCAN", "starting_structure": "a calculated one from the Alexandria database"}, "values": {"plasma_frequency_eV": 2.56, "rms_fermi_velocity_1e5_m_per_s": 6.06, "resistivity_times_mean_free_path_1e-16_ohm_m2": 48.0, "lowest_plasma_frequency_eV": 1.58, "highest_plasma_frequency_eV": 2.93, "resistivity_times_mean_free_path_along_best_axis_1e-16_ohm_m2": 36.4, "resistivity_times_mean_free_path_along_worst_axis_1e-16_ohm_m2": 133}, "ground_state": {"method": "r²SCAN", "program": "dft", "energy_above_hull_meV_per_atom": 0, "magnetic_order": "none"}, "notes_on_the_results": {"notes": ["The plasma frequency is 2.93 eV in the ab plane and 1.58 along c, with a root mean square of 2.56. On their own k-mesh, these sums have 0.11 states per eV and atom at the Fermi level.", "The resistivity times λ is 36.4 × 10⁻¹⁶ Ω m² in the ab plane and 133 along c, with a harmonic mean of 48.0."]}, "run_times": {"this_property": ["r²SCAN single point with band energies, 7 runs (16 atoms, 196 k-points): from 14 s (bands at 44 k-points) to 66 s (bands at 320 k-points) on 16 vCPUs, summing to 4.5 min.", "BoltzTraP2, band interpolation and Boltzmann transport, 4 runs (16 atoms, 9 bands): from 9 s (44 irreducible k-points) to 11 s (546 irreducible k-points) on 4 vCPUs (AMD EPYC), summing to 41 s.", "Together these used 74 vCPU-minutes."]}}